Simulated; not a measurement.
{"formula": "NaPb2MnF11", "space_group": "C2/m", "property": "magnetic ground state among collinear orders", "method": {"name": "r²SCAN+U (U = 1.7 eV on Mn)", "program": "dft", "known_error": "On oxides and halides with a U in our tests, it told rightly whether a magnet has a net moment or is an antiferromagnet in 158 of 184, missed measured ordered moments by 0.3 μB on average, and gave an order to 10 of 11 that really have none. Its competing phases and elements may have used any of our builds. Put on one zero, their energies agreed within 0.13 meV per atom in nine of ten, but about one magnetic run in fifty ended in another state."}, "notes": ["The moments are spins alone, and a site's is that within a sphere whose radius is about 0.4 of its atom's shortest bond.", "The values with spin–orbit coupling rest on a further run, with no atom moved and the spins started along c. All the others leave it out.", "In our tests on five chlorides and bromides, the gap in r²SCAN with a U was up to 1.5 eV too narrow. We have tested no fluoride, whose gap may be several eV too narrow."], "caution": "Some of these results are doubtful; see the notes after them.", "values": {"magnetic_order": "antiferromagnetic", "kind_of_order_is_decided_in_this_method": true, "net_moment_μB_per_formula_unit": 0.0, "site_moments_μB": {"Mn": [4.14, -4.14]}, "with_spin_orbit": {"sizes_of_spin_moments_μB": {"Mn": 4.15}}, "without_it_on_the_same_k_points": {"sizes_of_spin_moments_μB": {"Mn": 4.14}}, "list_of_orders": [{"order": "the ground state's order (spins opposed in all of the Mn–Mn pairs at 5.79 Å and none at 8.01 Å)", "energy_meV_per_magnetic_atom": -24}, {"order": "spins opposed in all of the Mn–Mn pairs at 5.79 Å and all at 8.01 Å", "energy_meV_per_magnetic_atom": -23}, {"order": "spins opposed in half of the Mn–Mn pairs at 5.79 Å and all at 8.01 Å", "energy_meV_per_magnetic_atom": -14.3}, {"order": "spins opposed in half of the Mn–Mn pairs at 5.79 Å and none at 8.01 Å", "energy_meV_per_magnetic_atom": -13.5}, {"order": "parallel spins", "energy_meV_per_magnetic_atom": 0}]}, "structure": {"cell": {"a": 9.324, "b": 6.843, "c": 8.013, "beta": 116.55}, "sites": [["Na", "2a", 0, 0, 0], ["Pb", "4i", 0.4958, 0, 0.7665], ["Mn", "2c", 0, 0, 0.5], ["F", "2d", 0, 0.5, 0.5], ["F", "4g", 0, 0.3233, 0], ["F", "4i", 0.2477, 0, 0.6488], ["F", "4i", 0.2622, 0, 0.1045], ["F", "8j", 0.0154, 0.1988, 0.31]], "relaxed_in": "r²SCAN+U (U = 1.7 eV on Mn)", "starting_structure": "a calculated one from the Open Quantum Materials Database"}, "ground_state": {"method": "r²SCAN+U", "program": "dft", "energy_above_hull_meV_per_atom": 82}, "notes_on_the_results": {"notes": ["By their coarse meshes of k-points, the list's energies can be several meV off.", "The crystal's relaxation moved far from the starting structure.", "Spins are opposed in all of the Mn–Mn pairs at 5.78 Å and in none at 6.84 Å. The spins form alternating (100) layers, 4.2 Å apart.", "This is the lowest state found from six collinear starts. The list's distances and energies, per Mn, are from rougher runs with fewer k-points, on the structure relaxed from parallel spins. With the two compared states relaxed and with the full k-points, this state lies 25 meV per Mn below parallel spins. The list leaves out further states, from −2.9 up."]}}